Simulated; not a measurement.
{"step": "cyclo[C(CH2CH3)(SiH3)CHCHCHCH]* → (EtCp)* + SiH3*", "abbreviations": {"EtCp": "ethylcyclopentadienyl, C7H9"}, "face": "CsCl-type RuSi(110)", "about": "Part of a network of reactions for the thermal atomic layer deposition of RuSi on itself. The slab was cut from the crystal at rev-vdW-DF2's lattice (a = 2.931 Å), and is 6.3 Å thick, with its lowest 50% of atoms held and Ru and Si outermost. In rev-vdW-DF2 it had the lowest surface energy of 8 endings of 5 low-index faces that aren't polar, each in its smallest cell, at chemical potentials midway between those of the film's equilibria with its two neighbouring solids. In rev-vdW-DF2's tests of this slab with Cl, CO and an adatom, a finer k-mesh than the energies' moved an energy of adsorption by up to 0.03 eV (1.5%), a wider cell (where the site was the same) by 0.02 eV (1.1%), and more held layers by 0.04 eV (2.2%), where the percentages are of those energies' mean size. The film is taken to be this form of the crystal, though it may grow in another, or be amorphous.", "method": "Plane-wave PAW DFT in our DFT code. rev-vdW-DF2 made the structures and vibrations, from starts that learned potentials proposed, and r²SCAN+rVV10, optB88-vdW and RPBE are single points on those structures. optB88-vdW is close kin to rev-vdW-DF2, so their agreement shows little, and RPBE has no dispersion, so it binds large fragments too weakly. A star marks what is adsorbed. Each fragment is alone in its cell on a clean face, where a film that grows is crowded and rough. Energies are electronic, with no zero-point energy unless they say so. The slab is Ru32Si32, with its lowest 32 atoms held, in a cell of 0.97 nm² by 25 Å, with a dipole correction. Its k-mesh is 2×2 shifted for structures and 3×3 for energies, which are extrapolated from a Gaussian smearing of 0.2 eV. Each energy had a search for lower electronic states. rev-vdW-DF2's also tested for a magnet, and the other methods have spin only where it found one. Wavenumbers are with the slab held still, so by the reduced mass the stretch of a bond to one of its atoms is too low, by up to about half where that atom is much the lighter. Reactants and products are each at their lowest found, and apart, from runs that aren't among those timed here. For a metal complex that any cycle doses, a whole silane, H2, O2, O3 and N2O, that is only among the forms in which it lands from the gas. Free molecules and solids were relaxed in rev-vdW-DF2 too, in cells and meshes of their own, and each method has one cutoff for them and the slab. Atoms count as bonded within 1.22 times the sum of their covalent radii plus 0.1 Å, and hollows of different stacking aren't told apart.", "search": "The learned potential PET-MAD began 18 scans and 40 guesses with the bonds half made, and refined the lowest, which it also tried at 24 other places. Another learned potential climbed from 32 copies of the lowest tops. DFT tried 4 of the lowest paths, and a lower one may exist. Moves between sites and conformers are taken to be faster than the step. One calculator jumped between all these structures, which is the likely cause of any warning on its trajectory's energy.", "known_errors": ["Against 15 barriers of small molecules on Ru, Rh, Ir and NiAl, derived from measurements (three are those of functionals that match molecular beams, one of them RPBE), the mean absolute error was 0.41 eV (46% of the mean size) in rev-vdW-DF2, 0.50 (55%) in r²SCAN+rVV10, 0.35 (39%) in optB88-vdW and 0.16 (18%) in RPBE. On average rev-vdW-DF2 put the 7 from the gas 0.56 eV (77%) too low, the 5 splittings on the surface 0.29 eV (31%) too low and the 3 recombinations 0.28 eV (22%) too high. In rev-vdW-DF2, 29 differences between them of over 0.2 eV (0.87 on average) were 58% off, and 86% had the right sign. So rev-vdW-DF2 missed our pass mark (0.2 eV and 25%, with differences under 50% off and 85% right in sign). RPBE met it. Trends between faces are barely tested. No measured case had a halogen, a precursor or a large ligand, or was on Mo or a silicide.", "A random 162 steps were searched again on PET-MAD alone, about three times as hard and from another seed. In rev-vdW-DF2 its top was over 0.1 eV lower (about 14% of a typical barrier) in 24, and that much higher in 11. Only 10 of the lower ones were converged saddles that lead to the products, and those were at most 0.5 eV lower.", "As a test of the program alone, VASP made r²SCAN+rVV10 single points on the same structures for 1099 steps of smaller fragments without spin. Its barriers differed from our DFT code's by a mean 0.004 eV (0.6% of their mean size), and by at most 0.03."], "outcome": "The top is a saddle that was converged on DFT's forces, with a negative curvature along its mode. DFT relaxations from its two sides gave the structures before and after it. Those could stop at 0.05 eV/Å, so either may be a shelf and no true minimum.", "top_above_the_reactants_eV": {"rev-vdW-DF2": 1.17, "r²SCAN+rVV10": 1.2, "optB88-vdW": 1.09, "RPBE": 0.89, "range": "0.31 eV, 29% of their mean size (0.11 eV without RPBE)"}, "top_above_the_free_molecule_eV": {"rev-vdW-DF2": -1.32, "r²SCAN+rVV10": -1.52, "optB88-vdW": -1.08, "RPBE": 0.29, "range": "1.81 eV, 172% of their mean size (0.44 eV without RPBE)", "signs": "differ, but only by RPBE's"}, "reaction_energy_eV": {"rev-vdW-DF2": -0.01, "r²SCAN+rVV10": 0.0, "optB88-vdW": -0.09, "RPBE": 0.02, "range": "0.11 eV, of values near zero (0.09 eV without RPBE)", "signs": "too near zero to tell"}, "rates": {"about": "By transition-state theory, at kT/h over the highest in free energy of the top and the two sides, with no tunnelling, diffusion or count of equivalent paths. Where two fragments meet, a constant is per site, and is to be multiplied by both coverages. The adsorbate's atoms vibrate harmonically on a rigid slab, with imaginary modes and those under 50 cm⁻¹ raised to that, which understates the entropy of what is loosely bound.", "°C": [200, 300, 400], "forward": {"rev-vdW-DF2_zero_point_change_to_the_top_eV": -0.08, "rev-vdW-DF2_prefactor_over_the_top_at_300_°C_per_s": "1.9e+14", "log10_rate_constant_per_s": {"rev-vdW-DF2": [2.5, 4.7, 6.2], "r²SCAN+rVV10": [2.2, 4.4, 6.0], "optB88-vdW": [3.4, 5.4, 6.8], "RPBE": [5.6, 7.2, 8.3], "range": [3.4, 2.8, 2.3], "range_without_RPBE": [1.2, 1.0, 0.8]}}, "backward": {"rev-vdW-DF2_zero_point_change_to_the_top_eV": -0.07, "rev-vdW-DF2_prefactor_over_the_top_at_300_°C_per_s": "4.9e+13", "log10_rate_constant_per_s": {"rev-vdW-DF2": [1.7, 3.8, 5.4], "r²SCAN+rVV10": [1.5, 3.7, 5.2], "optB88-vdW": [1.8, 3.9, 5.4], "RPBE": [5.0, 6.6, 7.7], "range": [3.5, 2.9, 2.5], "range_without_RPBE": [0.3, 0.2, 0.2]}}, "from_the_gas": {"about": "Of an ideal gas that is trapped at every collision, and then either leaves or takes this step, on 15 sites a nm².", "collisions_per_site_and_s_at_10_Pa": [7200.0, 6600.0, 6100.0], "log10_chance_per_collision": {"rev-vdW-DF2": [0.0, 0.0, 0.0], "r²SCAN+rVV10": [0.0, 0.0, 0.0], "optB88-vdW": [0.0, 0.0, 0.0], "RPBE": [-8.0, -7.5, -7.1], "range": [8.0, 7.5, 7.1], "range_without_RPBE": [0.0, 0.0, 0.0]}}}, "in_rev-vdW-DF2": {"apart": {"cyclo[C(CH2CH3)(SiH3)CHCHCHCH]*": "Si to 2 Ru and 1 Si; H to 1 Ru (×2); C to 1 Ru (×4)", "(EtCp)*": "C to 1 Si; C to 1 Ru (×4)", "SiH3*": "Si to 2 Ru; H to 1 Ru"}, "along_the_path": {"before": {"eV_against_the_top_on_the_structures_mesh": -1.12, "parting_C8–Si9_Å": 1.96, "bonded": "Si to 2 Ru and 1 Si; H to 1 Ru (×2); C to 1 Ru (×4)"}, "top": {"eV_against_the_top_on_the_structures_mesh": 0.0, "parting_C8–Si9_Å": 2.87, "bonded": "Si to 2 Ru and 1 Si; H to 1 Ru (×2); C to 1 Ru (×2)"}, "after": {"eV_against_the_top_on_the_structures_mesh": -0.36, "parting_C8–Si9_Å": 3.8, "bonded": "Si to 2 Ru and 1 Si; H to 1 Ru (×2); C to 1 Ru (×2)"}}, "at_the_top": {"bonds_to_the_slab_Å": {"Si9–Ru(s)": [2.31, 2.31], "Si9–Si(s)": [2.69], "H10–Ru(s)": [1.69], "H12–Ru(s)": [1.69], "C15–Ru(s)": [2.38], "C17–Ru(s)": [2.38]}, "own_bonds_Å": {"C1–C5": 1.54, "C5–C8": 1.52, "Si9–H10": 1.83, "Si9–H11": 1.48, "Si9–H12": 1.84, "C8–C13": 1.42, "C13–C15": 1.42, "C15–C17": 1.48, "C8–C19": 1.43, "C17–C19": 1.42}, "bader_charge_e": 0.14, "bader_charges_e": {"C1": 0.03, "C5": 0.07, "C8": -0.11, "Si9": 1.54, "C13": -0.05, "C15": -0.14, "C17": -0.14, "C19": -0.05}, "work_function_eV": {"clean": 5.14, "with_it": 4.06}, "d_band_centre_of_the_bonded_atoms_when_clean_eV": -1.33, "largest_move_of_a_slab_atom_Å": 0.2, "wavenumbers_cm-1": "164i 35 62 94 108 119 130 186 239 248 251 330 334 341 346 393 547 580 592 601 613 620 673 731 765 777 795 835 842 884 938 970 1011 1033 1039 1046 1198 1200 1254 1294 1306 1332 1358 1370 1424 1440 1442 1453 1714 1728 2190 2931 2942 2969 3012 3017 3054 3062 3099 3100", "structure_Å": "C1 0.00 0.00 5.85; H2 1.04 0.35 5.91; H3 0.01 -1.10 5.88; H4 -0.55 0.37 6.73; C5 -0.66 0.49 4.55; H6 -0.68 1.60 4.55; H7 -1.71 0.15 4.52; C8 0.10 -0.02 3.34; Si9 -1.86 1.40 1.79; H10 -2.72 -0.21 1.69; H11 -2.43 1.81 3.09; H12 -0.62 2.76 1.69; C13 1.35 0.51 2.92; H14 1.72 1.51 3.14; C15 2.10 -0.49 2.25; H16 3.19 -0.53 2.32; C17 1.26 -1.71 2.24; H18 1.68 -2.72 2.32; C19 0.05 -1.37 2.90; H20 -0.75 -2.08 3.12; Si(s) -3.51 2.56 0.00; Ru(s) -0.82 2.49 0.03; Ru(s) -2.54 0.06 0.03; Ru(s) 2.46 0.09 -0.04; Ru(s) 0.81 -2.24 -0.04"}}, "doubts": ["Some of these results are doubtful; see the notes after them."], "notes_on_the_results": {"doubts": ["On PET-MAD the molecule broke as it landed in 38 of 112 tries, so it probably also has a faster way to split than this one."]}, "run_times": ["a search for a fragment's poses with the learned potential PET-MAD (84 atoms): 791 s on 16 vCPUs (AMD EPYC).", "a search for a step's saddles with the learned potential PET-MAD (84 atoms): 878 s on 16 vCPUs (Intel Xeon).", "rev-vdW-DF2 search for a saddle and its ends in our DFT code, with the learned potential PET-MAD choosing the steps, 2 runs (84 atoms): 725 to 1,085 s each on 16 vCPUs (Intel Xeon).", "rev-vdW-DF2 relaxation of a slab in our DFT code (64 atoms): 22 s on 16 vCPUs (AMD EPYC).", "rev-vdW-DF2 single point on a slab in our DFT code, with a search for lower electronic states, 3 runs (64 to 84 atoms): 13 to 538 s each on 16 vCPUs (AMD EPYC, Intel Xeon).", "r²SCAN+rVV10 single point on a slab in our DFT code, with a search for lower electronic states, 2 runs (64 to 84 atoms): 79 to 142 s each on 16 vCPUs (AMD EPYC, Intel Xeon).", "optB88-vdW single point on a slab in our DFT code, with a search for lower electronic states, 2 runs (64 to 84 atoms): 22 to 55 s each on 16 vCPUs (AMD EPYC).", "RPBE single point on a slab in our DFT code, with a search for lower electronic states, 2 runs (64 to 84 atoms): 19 to 29 s each on 16 vCPUs (AMD EPYC).", "searches for saddles and their ends with a learned potential, and not DFT (84 atoms): 21 s on one shared H100.", "rev-vdW-DF2 force constants of an adsorbate by finite differences in our DFT code, 4 runs (84 atoms): 592 to 1,069 s each on 16 vCPUs (Intel Xeon)."]}